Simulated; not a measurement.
{"formula": "CuI", "space_group": "F-43m", "property": "the elastic constants, and the bulk, shear and Young's moduli", "method": {"name": "small strains, starting from the crystal as relaxed in LAK", "program": "VASP 6.6.1", "run_in": "LAK", "as_run": ["VASP strained the relaxed crystal, in LAK."], "in_general": "The cell is strained slightly along each independent direction, its atoms are relaxed, and the elastic constants are read from the stresses, in the ground state's own method and magnetic order. The moduli are Hill's means for a dense polycrystal at 0 K. They say how a perfect crystal gives at first, and nothing of when it yields or breaks. Our DFT code, VASP or ABINIT gives the forces and stresses, and our own scripts fit the constants to them. Outside our DFT code they also relax the atoms, and they correct VASP's stress for its cutoff."}, "notes": ["VASP strained the relaxed crystal, in LAK."], "structure": {"cell": {"a": 6.165}, "sites": [["Cu", "4a", 0, 0, 0], ["I", "4c", 0.25, 0.25, 0.25]], "relaxed_in": "LAK", "starting_structure": "a measured one from the Crystallography Open Database"}, "values": {"bulk_modulus_in_GPa": 38, "shear_modulus_in_GPa": 14, "Young's_modulus_in_GPa": 38}, "notes_on_the_results": {"notes": ["Elastic constants in GPa (atoms relaxed under strains of about 1%): C₁₁ = 51.0, C₁₂ = 32.2, C₄₄ = 18.4.", "A polycrystal, by Hill's mean: bulk modulus 38.5 GPa, shear modulus 14.0 GPa, Young's modulus 37.6 GPa, Poisson's ratio 0.34."]}, "run_times": {"this_calculation": ["The learned potential PET-OMat, finite-difference Hessian to precondition DFT's relaxation, 2 runs (2 atoms): 8 to 9 s each on 4 vCPUs (AMD EPYC).", "VASP, LAK relaxation in a fixed cell for the elastic constants, 2 runs (2 atoms, 7×7×7 k-mesh, 3 steps): 2.2 to 2.3 min each on 4 vCPUs (AMD EPYC).", "Together these used 19 vCPU-minutes."]}}